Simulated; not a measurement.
{"formula": "C10H10O5Pb", "space_group": "P-1", "property": "electric field gradients and quadrupole couplings", "method": {"name": "r²SCAN+rVV10", "program": "dft", "known_error": "In our tests on 74 crystals, 83 quadrupole couplings of various elements lay typically 10% from the measured ones, and within 25% four times in five, though small ones can be far off."}, "notes": ["The gradients are for atoms at rest. Vzz is the tensor's principal value of largest size. A coupling is the size of eQVzz/h, for the isotope's tabulated quadrupole moment Q (Stone, IAEA, INDC(NDS)-0833, 2021). A site's number counts its element's sites in the structure's order.", "Spin–orbit coupling is left out, which can move the gradients at and beside Pb. In our tests it moved some heavy elements' by next to nothing, and Bi's in Bi₂Se₃ by over half.", "We haven't compared a gradient at Pb with measurement, so the known error doesn't cover it.", "Our tests had no ²H. Where water or a CH₃, NH₃ or NH₄ group turns, a measured coupling is an average, and can be far smaller.", "The remaining notes are on the crystal's structure and ground state.", "The gap in r²SCAN+rVV10 is typically 20 to 30% too narrow, by our tests."], "caution": "Some of these results are doubtful; see the notes after them.", "values": {"sites": {"Pb": {"Vzz_1e21_V_per_m2": -8.53, "asymmetry": 0.08}, "H1": {"Vzz_1e21_V_per_m2": 2.92, "asymmetry": 0.07, "isotope": "2H", "quadrupole_coupling_size_MHz": 0.202, "highest_NQR_line_MHz": 0.155}, "H2": {"Vzz_1e21_V_per_m2": 2.71, "asymmetry": 0.07, "isotope": "2H", "quadrupole_coupling_size_MHz": 0.187, "highest_NQR_line_MHz": 0.144}, "H3": {"Vzz_1e21_V_per_m2": 2.83, "asymmetry": 0.08, "isotope": "2H", "quadrupole_coupling_size_MHz": 0.196, "highest_NQR_line_MHz": 0.151}, "H4": {"Vzz_1e21_V_per_m2": 2.75, "asymmetry": 0.03, "isotope": "2H", "quadrupole_coupling_size_MHz": 0.19, "highest_NQR_line_MHz": 0.144}, "H5": {"Vzz_1e21_V_per_m2": 2.7, "asymmetry": 0.04, "isotope": "2H", "quadrupole_coupling_size_MHz": 0.186, "highest_NQR_line_MHz": 0.142}, "H6": {"Vzz_1e21_V_per_m2": 3.18, "asymmetry": 0.12, "isotope": "2H", "quadrupole_coupling_size_MHz": 0.22, "highest_NQR_line_MHz": 0.171}, "H7": {"Vzz_1e21_V_per_m2": 2.67, "asymmetry": 0.04, "isotope": "2H", "quadrupole_coupling_size_MHz": 0.185, "highest_NQR_line_MHz": 0.14}, "H8": {"Vzz_1e21_V_per_m2": 2.86, "asymmetry": 0.06, "isotope": "2H", "quadrupole_coupling_size_MHz": 0.198, "highest_NQR_line_MHz": 0.151}, "H9": {"Vzz_1e21_V_per_m2": 2.93, "asymmetry": 0.06, "isotope": "2H", "quadrupole_coupling_size_MHz": 0.203, "highest_NQR_line_MHz": 0.155}, "H10": {"Vzz_1e21_V_per_m2": 3.32, "asymmetry": 0.09, "isotope": "2H", "quadrupole_coupling_size_MHz": 0.23, "highest_NQR_line_MHz": 0.177}, "C1": {"Vzz_1e21_V_per_m2": 2.73, "asymmetry": 0.24}, "C2": {"Vzz_1e21_V_per_m2": 2.54, "asymmetry": 0.43}, "C3": {"Vzz_1e21_V_per_m2": 2.68, "asymmetry": 0.29}, "C4": {"Vzz_1e21_V_per_m2": 0.73, "asymmetry": 0.81}, "C5": {"Vzz_1e21_V_per_m2": 2.9, "asymmetry": 0.21}, "C6": {"Vzz_1e21_V_per_m2": 4.04, "asymmetry": 0.29}, "C7": {"Vzz_1e21_V_per_m2": 0.79, "asymmetry": 0.83}, "C8": {"Vzz_1e21_V_per_m2": 4.02, "asymmetry": 0.32}, "C9": {"Vzz_1e21_V_per_m2": 3.14, "asymmetry": 0.04}, "C10": {"Vzz_1e21_V_per_m2": 2.85, "asymmetry": 0.19}, "O1": {"Vzz_1e21_V_per_m2": -10.4, "asymmetry": 0.76, "Vzz_axis": "at 87° to its shortest bond (to C)", "isotope": "17O", "quadrupole_coupling_size_MHz": 6.45, "highest_NQR_line_MHz": 1.77}, "O2": {"Vzz_1e21_V_per_m2": -12.4, "asymmetry": 0.56, "Vzz_axis": "at 89° to its shortest bond (to C)", "isotope": "17O", "quadrupole_coupling_size_MHz": 7.66, "highest_NQR_line_MHz": 2.18}, "O3": {"Vzz_1e21_V_per_m2": -13.0, "asymmetry": 0.51, "Vzz_axis": "at 88° to its shortest bond (to C)", "isotope": "17O", "quadrupole_coupling_size_MHz": 8.02, "highest_NQR_line_MHz": 2.3}, "O4": {"Vzz_1e21_V_per_m2": -11.6, "asymmetry": 0.88, "Vzz_axis": "at 85° to the line to its nearest atom, an H", "isotope": "17O", "quadrupole_coupling_size_MHz": 7.21, "highest_NQR_line_MHz": 1.95}, "O5": {"Vzz_1e21_V_per_m2": -10.6, "asymmetry": 0.78, "Vzz_axis": "at 88° to its shortest bond (to C)", "isotope": "17O", "quadrupole_coupling_size_MHz": 6.58, "highest_NQR_line_MHz": 1.81}}}, "structure": {"cell": {"a": 7.162, "b": 7.902, "c": 9.472, "alpha": 83.57, "beta": 76.52, "gamma": 73.03}, "sites": [["Pb", "2i", 0.2386, 0.1236, 0.4024], ["H", "2i", 0.1034, 0.0383, 0.0331], ["H", "2i", 0.0878, 0.3179, 0.7203], ["H", "2i", 0.2328, 0.575, 0.1605], ["H", "2i", 0.2719, 0.7993, 0.8801], ["H", "2i", 0.2755, 0.3915, 0.7597], ["H", "2i", 0.273, 0.7374, 0.3935], ["H", "2i", 0.3332, 0.6577, 0.7384], ["H", "2i", 0.4233, 0.1042, -0.0803], ["H", "2i", 0.4922, 0.3694, -0.0131], ["H", "2i", 0.4823, 0.7444, 0.4078], ["C", "2i", -0.0172, 0.5709, 0.8134], ["C", "2i", 0.0199, 0.7245, 0.8488], ["C", "2i", 0.1307, 0.1582, 0.0584], ["C", "2i", 0.138, 0.4365, 0.7184], ["C", "2i", 0.2044, 0.4581, 0.1294], ["C", "2i", 0.1979, 0.4923, 0.5591], ["C", "2i", 0.2152, 0.7682, 0.7912], ["C", "2i", 0.2087, 0.9247, 0.6814], ["C", "2i", 0.3129, 0.1917, -0.0022], ["C", "2i", 0.3504, 0.3423, 0.0345], ["O", "2i", 0.0522, -0.0005, 0.6338], ["O", "2i", 0.1075, 0.6408, 0.5101], ["O", "2i", 0.3407, 0.3817, 0.4835], ["O", "2i", 0.3773, 0.7984, 0.3525], ["O", "2i", 0.3645, 0.9753, 0.6367]], "relaxed_in": "r²SCAN+rVV10", "starting_structure": "a measured one from the Crystallography Open Database"}, "ground_state": {"method": "r²SCAN+rVV10", "program": "dft", "energy_above_hull_meV_per_atom": 117, "magnetic_order": "none"}, "notes_on_the_results": {"notes": ["By Löwdin's projections, O2's p orbital along the axis of Vzz holds 1.81 electrons, and the two across it 1.51 each on average; O3's p orbital along the axis of Vzz holds 1.83 electrons, and the two across it 1.51 each on average; O4's p orbital along the axis of Vzz holds 1.90 electrons, and the two across it 1.58 each on average. These counts move charge from anions to cations, so they compare only between sites with like neighbours, and to about 0.03 electron. In our tests such counts followed large changes of a gradient, but not always those of about 10%.", "Where the asymmetry is near 1, Vzz's sign and axis say little.", "The remaining notes are on the crystal's structure and ground state.", "The crystal's relaxation moved far from the starting structure.", "Its volume ends 8% smaller and its cell's c ends 10% shorter than in the measured structure from which it began. The calculation leaves out thermal and zero-point expansion."]}, "run_times": {"this_property": ["r²SCAN+rVV10 single point with electric field gradients (52 atoms, 90 k-points): 24 s on 16 vCPUs (AMD EPYC).", "r²SCAN+rVV10 single point (52 atoms, 90 k-points): 44 s on 16 vCPUs (AMD EPYC).", "Together these used 18 vCPU-minutes."]}}